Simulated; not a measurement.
{"formula": "CeRhIn5", "space_group": "P4/mmm", "property": "the elastic constants, and the bulk, shear and Young's moduli, in a hybrid", "method": {"name": "small strains in a hybrid, starting from the crystal as relaxed in r²SCAN0", "program": "dft", "run_in": "r²SCAN0", "as_run": ["There are no elastic constants in r²SCAN0. It has moments and next to no gap there, and r²SCAN doesn't end in one state on the two k-meshes, so it can't correct for the coarse one."], "in_general": "The crystal is strained slightly along each independent direction, in the hybrid that relaxed it and its own magnetic order. Each cell's atoms are relaxed on a coarse k-mesh, and r²SCAN's change of stress on a fine one corrects for that, except in a magnetic or correlated insulator, or where a strain nearly closes r²SCAN's gap. The moduli are Hill's means at 0 K. The DFT code relaxes the crystal and each strained cell's atoms, and gives the stresses. Our own scripts combine them and fit the constants."}, "structure": {"cell": {"a": 4.661, "c": 7.539}, "sites": [["Ce", "1a", 0, 0, 0], ["Rh", "1b", 0, 0, 0.5], ["In", "1c", 0.5, 0.5, 0], ["In", "4i", 0, 0.5, 0.3057]], "relaxed_in": "r²SCAN0", "starting_structure": "a calculated one from the Materials Project"}, "values": {"bulk_modulus_in_GPa": null, "shear_modulus_in_GPa": null, "Young's_modulus_in_GPa": null}, "notes_on_the_results": {"notes": ["There are no elastic constants in r²SCAN0. It has moments and next to no gap there, and r²SCAN doesn't end in one state on the two k-meshes, so it can't correct for the coarse one."]}}